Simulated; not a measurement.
{"formula": "RbSbCl2F2", "space_group": "P2/c", "property": "effective masses", "method": {"name": "r²SCAN+rVV10 without spin–orbit coupling or phonons, as the bare bands' conductivity masses, averaged over each edge's carriers at 300 K", "program": "The DFT code and BoltzTraP2 26.3.1", "known_error": "In our tests against HSE06 with spin–orbit coupling, r²SCAN's mean masses were 8% off for the electrons of 12 semiconductors and 13% off for the holes of nine, which were mostly too light."}, "notes": ["A carrier's mass is the harmonic mean over directions.", "The distance to the next band is the least at one k-point, among the states within 0.1 eV of the edge.", "Spin–orbit coupling on its heavy atoms can change the masses markedly.", "Coordinates of k are in the reciprocal axes of the conventional cell.", "The remaining notes are on the crystal's structure and ground state.", "The gap of a halide in r²SCAN+rVV10 is typically 25 to 35% too narrow, by our tests."], "caution": "The crystal's structure or ground state is in some doubt; see the notes after the results.", "values": {"electron_mass_mₑ": 1.2, "electron_masses_by_direction_mₑ": {"along c": 0.66, "along b": 1.5, "normal to the bc plane": 3.0}, "electron_density_of_states_mass_mₑ": 1.4, "effective_density_of_conduction_states_at_300_K_per_cm3": 3.9e+19, "conduction_bottom_at": "zone-boundary point k = (0.5, 0, 0)", "distance_to_the_next_conduction_band_eV": 0.87, "hole_mass_mₑ": 2.2, "hole_masses_by_direction_mₑ": {"at 3° from [101]": 0.97, "at 20° from [10−1]": 6.3, "along b": 6.6}, "hole_density_of_states_mass_mₑ": 4.6, "effective_density_of_valence_states_at_300_K_per_cm3": 2.5e+20, "valence_top_at": "near k = (0.3, 0, 0.2)", "distance_to_the_next_valence_band_eV": 0.1}, "structure": {"cell": {"a": 6.141, "b": 6.042, "c": 8.109, "beta": 106.12}, "sites": [["Rb", "2e", 0, 0.1279, 0.25], ["Sb", "2f", 0.5, 0.6255, 0.25], ["Cl", "4g", 0.2205, 0.3493, 0.9418], ["F", "4g", 0.3159, 0.1411, 0.6125]], "relaxed_in": "r²SCAN+rVV10", "starting_structure": "a calculated one, made by putting other elements into a structure from the Materials Project or the Crystallography Open Database and relaxing it with the learned potential PET-OMat"}, "ground_state": {"method": "r²SCAN+rVV10", "program": "dft", "energy_above_hull_meV_per_atom": 26, "magnetic_order": "none"}, "notes_on_the_results": {"notes": ["The remaining notes are on the crystal's structure and ground state.", "The crystal's relaxation moved far from the starting structure.", "The crystal's strongest bonds, judged by their lengths, formed layers before its relaxation, and now form a three-dimensional network."]}, "run_times": {"this_property": ["r²SCAN+rVV10 single point with band energies, 5 runs (12 atoms, 36 k-points): from 10 s (bands at 257 k-points) to 17 s (bands at 320 k-points) on 16 vCPUs (Intel Xeon), summing to 65 s.", "r²SCAN+rVV10 single point with band energies, 2 runs (12 atoms, 36 k-points): 12 s (bands at 19 k-points) and 12 s (bands at 1 k-point) on 4 vCPUs (Intel Xeon).", "BoltzTraP2, band interpolation and Boltzmann transport (12 atoms, 3 bands, 593 irreducible k-points): 19 s on 4 vCPUs (AMD EPYC).", "Together these used 20 vCPU-minutes."]}}